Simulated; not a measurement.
{"formula": "Ba6RhIn", "space_group": "C2/m", "property": "electric field gradients and quadrupole couplings", "method": {"name": "r²SCAN+rVV10", "program": "dft", "known_error": "These runs use the DFT code's usual PAW data, as the ground state did."}, "notes": ["The gradients are for atoms at rest. Vzz is the tensor's principal value of largest size. A coupling is the size of eQVzz/h, for the isotope's tabulated quadrupole moment Q (Stone, IAEA, INDC(NDS)-0833, 2021). A site's number counts its element's sites in the structure's order.", "Spin–orbit coupling is left out, which can move the gradients at and beside In. In our tests it moved some heavy elements' by next to nothing, and Bi's in Bi₂Se₃ by over half."], "caution": "Some of these results are doubtful; see the notes after them.", "structure": {"cell": {"a": 8.542, "b": 12.912, "c": 7.735, "beta": 105.1}, "sites": [["Ba", "4i", 0.271, 0, 0.8102], ["Ba", "8j", 0.1766, 0.1623, 0.2554], ["Rh", "2a", 0, 0, 0], ["In", "2d", 0, 0.5, 0.5]], "relaxed_in": "r²SCAN+rVV10", "starting_structure": "a calculated one from the Alexandria database"}, "values": {"sites": {"Ba1": {"Vzz_1e21_V_per_m2": -10.6, "asymmetry": 0.18, "isotope": "137Ba", "quadrupole_coupling_size_MHz": 60.5, "highest_NQR_line_MHz": 30.4}, "Ba2": {"Vzz_1e21_V_per_m2": -6.95, "asymmetry": 0.69, "isotope": "137Ba", "quadrupole_coupling_size_MHz": 39.7, "highest_NQR_line_MHz": 21.3}, "Rh": {"Vzz_1e21_V_per_m2": -2.1, "asymmetry": 0.65}, "In": {"Vzz_1e21_V_per_m2": -13.9, "asymmetry": 0.48, "Vzz_axis": "at 65° to its shortest bond (to Ba)", "isotope": "115In", "quadrupole_coupling_size_MHz": 259, "highest_NQR_line_MHz": 42.3}}}, "ground_state": {"method": "r²SCAN+rVV10", "program": "dft", "energy_above_hull_meV_per_atom": 85, "magnetic_order": "antiferromagnetic"}, "notes_on_the_results": {"notes": ["At Ba1, Ba2 and Rh, a coarser mesh of k-points may change the gradient by up to a quarter, or by 0.04 × 10²¹ V/m² where it is small.", "The gradients are those of the magnetic state, whose order, uneven filling of the orbitals or slight distortion can give a site a gradient or an asymmetry that the structure's symmetry forbids. Where it makes a site's atoms differ, the largest is given. Vzz runs from −6.95 to −5.62 at Ba2. An NQR line leaves out the hyperfine field of that order, which would split it.", "The remaining notes are on the crystal's structure and ground state.", "Only some starts reach its moments, and DFT often gives such a metal moments that the real one lacks, so this one's may not be real.", "In its magnetic order, a distortion strains the crystal by up to 1.6% and shifts atoms by up to 0.09 Å, which is averaged out in the structure that is given."]}, "run_times": {"this_property": ["r²SCAN+rVV10 single point with electric field gradients (16 atoms, 280 k-points, spin-polarised): 20 min on 16 vCPUs (Intel Xeon).", "r²SCAN+rVV10 single point with electric field gradients on a coarser k-mesh as a check (16 atoms, 140 k-points, spin-polarised): 12 min on 16 vCPUs (Intel Xeon).", "Together these used 8.4 vCPU-hours."]}}